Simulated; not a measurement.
{"formula": "SrMg2Cu2", "space_group": "I4/mmm", "property": "electric field gradients and quadrupole couplings", "method": {"name": "r²SCAN", "program": "dft", "known_error": "In our tests on 74 crystals, 83 quadrupole couplings of various elements lay typically 10% from the measured ones, and within 25% four times in five, though small ones can be far off."}, "notes": ["The gradients are for atoms at rest. Vzz is the tensor's principal value of largest size. A coupling is the size of eQVzz/h, for the isotope's tabulated quadrupole moment Q (Stone, IAEA, INDC(NDS)-0833, 2021)."], "caution": "Some of these results are doubtful; see the notes after them.", "values": {"sites": {"Sr": {"Vzz_1e21_V_per_m2": 3.39, "asymmetry": 0.0, "isotope": "87Sr", "quadrupole_coupling_size_MHz": 25.0, "highest_NQR_line_MHz": 4.17}, "Mg": {"Vzz_1e21_V_per_m2": 0.19, "asymmetry": 0.0, "isotope": "25Mg", "quadrupole_coupling_size_MHz": 0.908, "highest_NQR_line_MHz": 0.272}, "Cu": {"Vzz_1e21_V_per_m2": -2.57, "asymmetry": 0.0, "Vzz_axis": "along c (towards a neighbouring Cu)", "isotope": "63Cu", "quadrupole_coupling_size_MHz": 13.7, "highest_NQR_line_MHz": 6.83}}}, "structure": {"cell": {"a": 4.359, "c": 11.608}, "sites": [["Sr", "2a", 0, 0, 0], ["Mg", "4d", 0, 0.5, 0.25], ["Cu", "4e", 0, 0, 0.395]], "relaxed_in": "r²SCAN", "starting_structure": "a calculated one from the Alexandria database"}, "ground_state": {"method": "r²SCAN", "program": "dft", "energy_above_hull_meV_per_atom": 66, "magnetic_order": "none"}, "notes_on_the_results": {"notes": ["By Löwdin's projections, Cu's d orbitals hold 9.83 electrons, and dxy + dx²−y² − (dxz + dyz)/2 − dz² is +0.01, with z along the axis of Vzz. These counts move charge from anions to cations, so they compare only between sites with like neighbours, and to about 0.03 electron. A positive imbalance makes Vzz more positive, but uneven p orbitals, which aren't counted, often outweigh it.", "At Sr and Mg, a coarser mesh of k-points may change the gradient by up to a quarter, or by 0.04 × 10²¹ V/m² where it is small.", "The remaining notes are on the crystal's structure and ground state.", "Another structure of this formula, one from Alexandria in space group C2/m, lies 18 meV per atom below the crystal."]}, "run_times": {"this_property": ["r²SCAN single point with electric field gradients (5 atoms, 4,000 k-points): 8 s on 16 vCPUs (AMD EPYC).", "r²SCAN single point with electric field gradients (5 atoms, 1,728 k-points): 30 s on 4 vCPUs (Intel Xeon).", "r²SCAN single point (5 atoms, 864 k-points): 27 s on 4 vCPUs (Intel Xeon).", "Together these used 5.9 vCPU-minutes."]}}